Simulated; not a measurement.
{"formula": "CdZn4Te4S", "space_group": "Imm2", "property": "phonon spectrum", "method": {"name": "harmonic phonons by finite displacements in r²SCAN+rVV10", "program": "The DFT code for the forces and phonopy 4.13 for the dynamical matrices, with our own scripts for the force constants, their interpolation and the sums", "known_error": "In our tests of r²SCAN on insulators without moments, the highest optical frequency at Γ, without any longitudinal shift, was typically 1.3% from the measured one (91 crystals) and the entropy at 298 K 1.2% (62), with nine in ten within about 6 and 4%, but one soft polar mode was 30% too low. Those tests had phonopy's usual interpolation, and not this one, which hasn't been tested against measurement. It's least sure for the softest sound waves, which it can make too stiff or too soft, and so for the displacements, above all in layers, chains or molecules."}, "notes": ["The force constants are from frozen waves at 5 distinct wavevectors, on a superlattice that is at least 8 Å across. One 10.5 Å across wasn't run, since it might have passed our limits on one calculation's memory, time or number of runs.", "The LO–TO splitting is from Born charges and ε∞ found by perturbation theory with r²SCAN.", "The optical frequencies at Γ are without the shift of the longitudinal modes.", "On a superlattice under 10 Å across the displacements may be off by 5% or more, since it has few of the long waves on which they rest.", "The sums over the modes are given whether or not the crystal survives to each temperature, and leave out anharmonicity and thermal expansion.", "An instability between the calculated wavevectors could be missed, as could a weak one to a uniform strain.", "The Debye temperature is that of a Debye spectrum with the same mean frequency, and can lie far from the usual one, which rests on the sound waves.", "Wavevectors q are in the reciprocal axes of the conventional cell. After ≡ comes the shortest equivalent one.", "The values leave out spin–orbit coupling.", "The remaining notes are on the crystal's structure and ground state.", "The gap in r²SCAN+rVV10 is typically 20 to 30% too narrow, by our tests.", "With spin–orbit coupling a gap in r²SCAN+rVV10 is usually too narrow, so it needn't be nearer the real one than the gap without."], "structure": {"cell": {"a": 4.276, "b": 21.19, "c": 6.039}, "sites": [["Cd", "2a", 0, 0, 0], ["Zn", "4d", 0, 0.2031, 0.0543], ["Zn", "4d", 0, 0.4078, 0.0528], ["Te", "4d", 0, 0.1009, 0.3018], ["Te", "4d", 0, 0.3045, 0.3023], ["S", "2b", 0, 0.5, 0.2638]], "relaxed_in": "r²SCAN+rVV10", "starting_structure": "a calculated one, made by putting other elements into a structure from the Materials Project or the Crystallography Open Database and relaxing it with the learned potential PET-OMat"}, "values": {"has_imaginary_modes": false, "highest_frequency_cm-1": 319, "optical_frequencies_at_gamma_cm-1": [42, 45, 55, 56, 62, 62, 69, 72, 104, 112, 141, 149, 153, 164, 169, 173, 178, 178, 179, 180, 181, 189, 190, 193, 248, 274, 306], "highest_longitudinal_frequency_at_gamma_cm-1": 319, "frequencies_at_zone_boundary_cm-1": {"q = (0, 0, 1) ≡ (0, 1, 0)": [23, 26, 35, 37, 50, 53, 53, 55, 58, 66, 77, 80, 130, 136, 152, 153, 163, 172, 177, 178, 179, 180, 181, 181, 186, 190, 206, 248, 275, 318], "q = (0, 1/2, 1/2)": [38, 41, 44, 45, 47, 47, 50, 52, 53, 59, 92, 103, 117, 133, 144, 154, 170, 173, 174, 179, 179, 180, 180, 181, 189, 195, 198, 248, 287, 299], "q = (1/2, 0, 1/2)": [41, 42, 51, 51, 63, 63, 66, 67, 78, 81, 124, 131, 135, 141, 143, 148, 165, 170, 173, 177, 178, 178, 180, 180, 182, 188, 190, 272, 278, 300], "q = (1/2, 1/2, 0)": [46, 52, 55, 55, 60, 61, 62, 68, 70, 73, 115, 119, 130, 141, 149, 155, 172, 172, 176, 176, 179, 179, 179, 181, 181, 190, 191, 276, 280, 297]}, "dispersion_cm-1": {"(ζ, 0, 0)": {"ζ = 0": [0, 0, 0, 42, 45, 55, 56, 62, 62, 69, 72, 104, 112, 141, 149, 153, 164, 169, 173, 178, 178, 179, 180, 189, 190, 193, 201, 261, 274, 306], "ζ = 1/2*": [45, 52, 54, 57, 58, 63, 64, 65, 71, 73, 115, 122, 125, 146, 147, 154, 172, 172, 176, 176, 178, 179, 180, 181, 181, 190, 191, 277, 280, 297], "ζ = 1": [23, 26, 35, 37, 50, 53, 53, 55, 58, 66, 77, 80, 130, 136, 152, 153, 163, 172, 177, 178, 179, 180, 181, 181, 186, 190, 206, 248, 275, 318]}, "(0, ζ, 0)": {"ζ = 0": [0, 0, 0, 42, 45, 55, 56, 62, 62, 69, 72, 104, 112, 143, 149, 154, 164, 171, 173, 178, 179, 180, 181, 182, 189, 190, 205, 248, 274, 319], "ζ = 1/2*": [13, 19, 31, 35, 49, 51, 55, 55, 60, 70, 77, 89, 123, 140, 150, 154, 163, 172, 175, 178, 179, 180, 181, 182, 187, 190, 205, 248, 275, 319], "ζ = 1": [23, 26, 35, 37, 50, 53, 53, 55, 58, 66, 77, 80, 130, 136, 152, 153, 163, 172, 177, 178, 179, 180, 181, 181, 186, 190, 206, 248, 275, 318]}, "(0, 0, ζ)": {"ζ = 0": [0, 0, 0, 42, 45, 55, 56, 62, 62, 69, 72, 104, 112, 141, 151, 153, 165, 169, 178, 178, 179, 180, 181, 182, 189, 193, 199, 248, 287, 306], "ζ = 1/2*": [38, 42, 43, 45, 46, 47, 48, 53, 55, 58, 93, 106, 112, 138, 142, 153, 170, 173, 174, 179, 179, 180, 180, 181, 189, 195, 198, 248, 287, 299], "ζ = 1": [23, 26, 35, 37, 50, 53, 53, 55, 58, 66, 77, 80, 130, 136, 152, 153, 163, 172, 177, 178, 179, 180, 181, 181, 186, 190, 206, 248, 275, 318]}}, "density_of_states": {"bin_width_cm-1": 20, "percent_of_modes": [0, 4, 17, 12, 2, 3, 7, 7, 18, 18, 0, 0, 1, 4, 3, 1]}, "mean_frequency_cm-1": 138, "mean_frequency_by_element_cm-1": {"Cd": 97, "Zn": 142, "Te": 117, "S": 252}, "debye_temperature_of_the_mean_frequency_K": 265, "widest_gap_cm-1": 42, "branch_groups": [{"branches": 16, "range_cm-1": [0, 155], "kinetic_energy_percent": {"Te": 51, "Zn": 30, "Cd": 17}}, {"branches": 11, "range_cm-1": [163, 206], "kinetic_energy_percent": {"Zn": 62, "Te": 35}}, {"branches": 2, "range_cm-1": [248, 288], "kinetic_energy_percent": {"S": 85}}, {"branches": 1, "range_cm-1": [297, 319], "kinetic_energy_percent": {"S": 82, "Zn": 18}}], "zero_point_energy_meV_per_atom": 25.7, "vibrational_free_energy_meV_per_atom": {"50 K": 25, "100 K": 19, "200 K": -6, "298 K": -42, "600 K": -196, "1000 K": -460}, "vibrational_entropy_J_per_K_mol_atoms": {"50 K": 6.6, "100 K": 16.3, "200 K": 30.5, "298 K": 39.8, "600 K": 56.8, "1000 K": 69.4}, "isochoric_heat_capacity_J_per_K_mol_atoms": {"50 K": 10.0, "100 K": 17.8, "200 K": 22.6, "298 K": 23.8, "600 K": 24.7, "1000 K": 24.8}, "isochoric_specific_heat_at_298_K_J_per_g_K": 0.26, "mean_on_site_force_constant_N_per_m": {"Cd": 83, "Zn": 91, "Te": 126, "S": 130}, "rms_displacement_along_one_axis_at_298_K_Å": {"Cd": 0.13, "Zn": 0.124, "Te": 0.108, "S": 0.109}, "rms_displacement_along_one_axis_at_0_K_Å": {"Cd": 0.046, "Zn": 0.05, "Te": 0.04, "S": 0.052}, "rms_displacement_by_axis_at_298_K_Å": {"Cd": {"a": 0.131, "b": 0.133, "c": 0.126}, "Zn": {"a": 0.124, "b": 0.121, "c": 0.127}, "Te": {"a": 0.108, "b": 0.106, "c": 0.109}, "S": {"a": 0.11, "b": 0.103, "c": 0.112}}}, "ground_state": {"method": "r²SCAN+rVV10", "program": "dft", "energy_above_hull_meV_per_atom": 28, "magnetic_order": "none"}, "notes_on_the_results": {"notes": ["For the interpolation, each force constant, apart from the dipoles' part, which is summed by Ewald's method, is shared among its pair's periodic images, with weights that fall as the seventh power of their distance, and the shares are then adjusted to meet Born and Huang's conditions of rotational invariance and zero stress. That leaves the modes at the superlattice's own wavevectors as they were calculated.", "The zone's boundary is listed only where a wave doubles the cell. The softest mode there has 66% of its kinetic energy on Te and 34% on Zn, and moves the atoms mostly along a.", "The dispersion's lines are in the reciprocal axes of the conventional cell, and run from Γ up to the wave that doubles the primitive cell. A point with * is interpolated, which is least sure for the lowest branches, and can make a real mode imaginary, or an imaginary one real. At ζ = 0 the longitudinal modes have their shift for that direction. On a superlattice under 10 Å across, a low mode with * can be off by half or more, as one was in our test of HfVGe."]}, "run_times": {"this_property": ["r²SCAN+rVV10 single point (10 atoms, 120 k-points): 24 s on 4 vCPUs (AMD EPYC).", "r²SCAN+rVV10 single point, 81 runs: from 11 s (10 atoms, 120 k-points) to 73 s (20 atoms, 60 k-points) on 16 vCPUs, summing to 35 min.", "r²SCAN DFPT permittivity and Born charges with their ground state (10 atoms, 64 k-points, 432-point k-mesh for the density and further k-points of its own for the field's response): 1.8 min on 16 vCPUs (AMD EPYC).", "phonopy, phonon spectrum and thermal properties from given force constants (10 atoms): 3 s on 4 vCPUs (AMD EPYC).", "phonopy, phonon spectrum and thermal properties from given force constants (10 atoms): 18 s on 1 vCPU (Intel Xeon).", "phonopy, phonon density of states from given force constants (10 atoms): 7 s on 1 vCPU (Intel Xeon).", "phonopy, phonon dispersion from given force constants (10 atoms): 1 s on 1 vCPU (Intel Xeon).", "Together these used 9.9 vCPU-hours."]}}